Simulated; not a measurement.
{"formula": "CeTe3", "space_group": "Cmcm", "property": "a calculation that gave no result", "of": "relaxed structure and ground state", "method": {"name": "PBE0", "program": "dft", "in_general": "The crystal is relaxed with density functional theory in a plane-wave PAW code, using PBE0, a hybrid functional with a quarter of exact exchange, with spin. DFT starts from a learned potential's guess (PET-MAD or PET-OMat) where that lies near the starting structure, and from the starting structure too where the guess goes far. A few collinear magnetic orders are tried wherever a moment survives, and the relaxation keeps the starting symmetry unless such an order lowers it. All this is at 0 K, for perfectly ordered crystals, without zero-point energy, spin–orbit coupling, a Hubbard U or long-range dispersion forces. Here r²SCAN relaxes each crystal first and searches its magnetic orders. PBE0 then relaxes it again on a coarser k-mesh, and its energy is corrected to the usual mesh by the change that r²SCAN shows between the two. In HSE06, where we tested it, that leaves an error of about 2 meV per atom in an insulator, and up to 20 in a metal. Where both functionals give a crystal no moments and a gap of over 0.15 eV, and r²SCAN shows that the coarser mesh displaces its structure, that is corrected in the same way."}, "notes": ["Its times may leave out other runs that it had begun."], "structure": {"relaxed_in": null, "starting_structure": "a calculated one from the Materials Project", "before_relaxation": {"space_group": "Cmcm", "cell": {"a": 4.391, "b": 26.255, "c": 4.393}, "sites": [["Ce", "4c", 0, 0.1689, 0.25], ["Te", "4c", 0, 0.2951, 0.25], ["Te", "4c", 0, 0.5741, 0.25], ["Te", "4c", 0, 0.9261, 0.25]]}}, "notes_on_the_results": {"notes": ["The electrons did not reach self-consistency."]}, "run_times": {"this_calculation": ["r²SCAN single point, 6 runs (8 atoms): from 63 s (48 k-points, spin-polarised) to 5.5 min (120 k-points, spin-polarised, light settings) on 4 vCPUs, summing to 19 min.", "r²SCAN single point, 9 runs (16 atoms, spin-polarised, light settings): from 24 s (60 k-points) to 6.4 min (100 k-points) on 16 vCPUs, summing to 19 min.", "r²SCAN relaxation, 4 runs (spin-polarised): from 1.7 min (8 atoms, 144 k-points, 10 steps) to 37 min (16 atoms, 168 k-points, 4 steps) on 16 vCPUs, summing to 49 min.", "r²SCAN relaxation, 4 runs (16 atoms, spin-polarised): from 27 min (96 k-points, 6 steps) to 90 min (168 k-points, 4 steps) on 32 vCPUs, summing to 4.0 h.", "r²SCAN relaxation, with its SCF unconverged, 4 runs (16 atoms, spin-polarised): from 2.9 min (96 k-points) to 8.2 min (168 k-points) on 16 vCPUs (AMD EPYC), summing to 22 min.", "r²SCAN+U single point, 9 runs (8 atoms): from 26 s (120 k-points, light settings) to 76 s (200 k-points, spin-polarised, light settings) on 4 vCPUs (AMD EPYC), summing to 7.4 min.", "r²SCAN+U single point, 8 runs (spin-polarised): from 21 s (16 atoms, 60 k-points, light settings) to 2.0 min (8 atoms, 495 k-points) on 16 vCPUs, summing to 7.8 min.", "r²SCAN+U search for the lowest filling of the orbitals, 2 runs (8 atoms, 20 k-points, spin-polarised, light settings): 23 to 68 s each on 4 vCPUs (AMD EPYC).", "PBE0 single point, with its SCF unconverged, 3 runs (16 atoms, 18 k-points, spin-polarised): 2.1 to 5.6 min each on 32 vCPUs, summing to 10 min.", "PBE0 single point, 3 runs (16 atoms, 18 k-points, spin-polarised): 8.6 to 49 min each on 32 vCPUs, summing to 71 min.", "PBEsol+U single point, 4 runs (16 atoms, 9 k-points, spin-polarised): 34 s to 2.6 min each on 4 vCPUs (AMD EPYC), summing to 5.1 min.", "PBEsol+U single point (16 atoms, 9 k-points, spin-polarised): 8.4 min on 16 vCPUs (Intel Xeon).", "PBEsol+U search for the lowest filling of the orbitals, 2 runs (16 atoms, 9 k-points, spin-polarised, light settings): 1.7 to 1.9 min each on 4 vCPUs (AMD EPYC).", "PBE0 relaxation, with its SCF unconverged, 2 runs (16 atoms, 18 k-points, spin-polarised): 4.2 to 5.9 min each on 32 vCPUs.", "Together these used 206 vCPU-hours."]}}